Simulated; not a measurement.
{"formula": "Eu3In2P4", "space_group": "Pnnm", "property": "relaxed structure and ground state", "method": {"name": "r²SCAN+D4", "program": "dft", "in_general": "The crystal is relaxed with density functional theory in a plane-wave PAW code, using r²SCAN+D4, with spin. That is r²SCAN, a meta-GGA functional, with the D4 correction for dispersion forces. DFT starts from a learned potential's guess (PET-MAD or PET-OMat) where that lies near the starting structure, and from the starting structure too where the guess goes far. A few collinear magnetic orders are tried wherever a moment survives, and the relaxation keeps the starting symmetry unless such an order lowers it. All this is at 0 K, for perfectly ordered crystals, without zero-point energy, spin–orbit coupling or a Hubbard U. D4 adds an attraction between pairs of atoms, whose strength goes by their elements, their numbers of neighbours and their estimated charges, and a term for triples. For many elements the pairs' strength can change abruptly with the number of neighbours, which put steps of up to 40 meV per atom in the energies of their measured crystals as we scaled the cells. Such steps turned up with Be, Na, Mg, K, Ca, Cr, Mn, Fe, Co, Ni, Rb, Sr, Tc, Ru, Pd, In, Sn, Cs, Ba, Eu, Re, Os, Tl and Pb, though seldom with some of them. Smaller ones, of up to about 7 meV per atom, also turned up with some of the other elements, most often Mo and W.", "caveats": ["r²SCAN can make the volume of a compound of divalent Eu 5% too small. It also binds trivalent Eu too weakly, by about 0.6 eV for each Eu atom beyond its usual error, in our test against measurement."]}, "notes": ["r²SCAN can make the volume of a compound of divalent Eu 5% too small. It also binds trivalent Eu too weakly, by about 0.6 eV for each Eu atom beyond its usual error, in our test against measurement.", "The dispersion term of r²SCAN+D4 can change abruptly with an atom's number of neighbours. As we scaled measured crystals' cells, this put steps of up to 8 meV per atom in the energies of some with In, and of up to 4 meV per atom in the energies of some with Eu. We didn't check this crystal or its elements' references for such a step. One could make its cell and energy wrong."], "structure": {"cell": {"a": 6.58, "b": 15.958, "c": 4.273}, "sites": [["Eu", "2a", 0, 0, 0], ["Eu", "4g", 0.2909, 0.1976, 0], ["In", "4g", 0.1415, 0.4116, 0], ["P", "4g", 0.232, 0.8301, 0], ["P", "4g", 0.2467, 0.5692, 0]], "relaxed_in": "r²SCAN+D4", "starting_structure": "a measured one from the Crystallography Open Database", "before_relaxation": {"space_group": "Pnnm", "cell": {"a": 6.699, "b": 16.097, "c": 4.271}, "sites": [["Eu", "2a", 0, 0, 0], ["Eu", "4g", 0.2901, 0.1985, 0], ["In", "4g", 0.1376, 0.4138, 0], ["P", "4g", 0.2395, 0.8324, 0], ["P", "4g", 0.2425, 0.5687, 0]]}}, "values": {"volume_Å3_per_atom": 24.93, "density_g_per_cm3": 5.99, "formation_energy_eV_per_atom": -1.052, "band_gap_eV": 0.0, "magnetic_order": "ferromagnetic", "net_spin_moment_μB_per_formula_unit": 20.97, "largest_atomic_spin_moment_μB": 6.81}, "measured": ["Measured at 90 K: a = 6.699 Å, b = 16.097 Å and c = 4.271 Å (Jiang et al., Inorganic Chemistry, 2005; COD 4309280). The relaxed volume is 2.6% smaller. In the measured cell, the relaxed fractional coordinates put every atom within 0.07 Å of its measured place."], "notes_on_the_results": {"notes": ["Relaxed Eu₃In₂P₄: space group Pnnm, 18 atoms in the primitive cell, 24.93 Å³ per atom, 5.99 g/cm³", "Neighbours: Eu1 has 6 P (4 at 2.93 and 2 at 3.11 Å), 4 In at 3.48 Å and 2 Eu at 3.69 Å [EuP₆ octahedron, angles 86 to 94°]. Eu2 has 6 P at 2.97 to 3.47 Å, 3 In (1 at 3.55 and 2 at 3.59 Å) and 1 Eu at 3.69 Å [EuP₆ octahedron, uneven bonds, angles 80 to 98°]. In has 4 P (1 at 2.57, 1 at 2.61 and 2 at 2.64 Å), 1 In at 3.38 Å and 5 Eu (2 at 3.48, 1 at 3.55 and 2 at 3.59 Å) [InP₄ tetrahedron, angles 99 to 113°]. P1 has 2 In at 2.64 Å (108° apart) and 5 Eu at 3.01 to 3.47 Å. P2 has 2 In at 2.57 and 2.61 Å (81° apart) and 4 Eu (2 at 2.93 and 2 at 2.97 Å).", "Formation energy: −1.052 eV per atom, from distorted bcc Eu (space group Cmme, antiferromagnetic in r²SCAN+D4), fcc In (space group Fm-3m, not its usual form) and black P (space group Cmce; measured enthalpies usually start from red P or else from white P, which lies higher).", "Magnetism: ferromagnetic, with a net moment of 20.97 μB per formula unit (μ₀M = 1.089 T). The moments within atomic spheres, whose radii are about 0.4 of each atom's shortest bond and so grow with it, are Eu1 6.74, Eu2 6.81, P1 −0.03, P2 −0.05 μB.", "This is the lowest state found from ten collinear starts. On the structure relaxed from parallel spins, rougher runs with fewer k-points give the states these energies in meV per Eu, by the share of pairs that are opposed: parallel, 0; half of Eu1–Eu2 at 3.69 Å, none of Eu2–Eu2 at 4.27 Å and none of Eu1–Eu1 at 4.27 Å, +9.6; none of Eu1–Eu2 at 3.69 Å, 2/3 of Eu2–Eu2 at 4.27 Å and none of Eu1–Eu1 at 4.27 Å, +11.5; all of Eu1–Eu2 at 3.69 Å, none of Eu2–Eu2 at 4.27 Å and none of Eu1–Eu1 at 4.27 Å, +17.7. With the full k-points, and relaxed only where that promised a gain, the best other state lies 9.6 meV per Eu higher. The list leaves out further states, from +17.1 up.", "Band gap (r²SCAN+D4): none, as the valence and conduction bands overlap, by at least 0.10 eV. The density of states at the Fermi level, averaged over about 0.1 eV, is 0.13 per eV per atom. Its spin polarisation is 72%, in favour of the majority spin. It isn't a half-metal: the minority spin has a gap of 1.20 eV, but the Fermi level lies 0.05 eV above it. But r²SCAN puts europium's filled 4f states too high, which often closes a gap, and makes what is said of the two spins unreliable. The electrons here nearly fill whole bands, so the real crystal may well be a semiconductor."], "on_the_method": {"caveats": ["The density of states at the Fermi level, averaged over about 0.1 eV, is 0.13 per eV per atom. Its spin polarisation is 72%, in favour of the majority spin. It isn't a half-metal: the minority spin has a gap of 1.20 eV, but the Fermi level lies 0.05 eV above it. But r²SCAN puts europium's filled 4f states too high, which often closes a gap, and makes what is said of the two spins unreliable."]}}, "run_times": {"this_calculation": ["r²SCAN+D4 single point (18 atoms, 24 k-points, spin-polarised): 22 s on 4 vCPUs (AMD EPYC).", "r²SCAN+D4 single point, 14 runs (spin-polarised): from 12 s (18 atoms, 80 k-points, light settings) to 86 s (72 atoms, 32 k-points, light settings) on 16 vCPUs, summing to 8.2 min.", "r²SCAN+D4 relaxation (18 atoms, 84 k-points, spin-polarised, 5 steps): 31 s on 16 vCPUs (AMD EPYC).", "r²SCAN+D4 single point with band energies, 3 runs (18 atoms, 192 k-points, spin-polarised): from 39 s (bands at 17 k-points) to 1.8 min (bands at 126 k-points) on 16 vCPUs (Intel Xeon), summing to 3.4 min.", "Together these used 3.2 vCPU-hours."]}}